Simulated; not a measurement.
{"formula": "Ta2P", "space_group": "Pnnm", "property": "plasma frequency and Fermi velocity", "method": {"name": "r²SCAN", "program": "The DFT code and BoltzTraP2 26.3.1", "known_error": "In our tests on 28 metals, its plasma frequencies missed the measured ones by 13% in the median and were mostly too high, most of all in the magnets Fe and FeSn, at 1.7 and 2.6 times the measured."}, "notes": ["BoltzTraP2 interpolated the bands from 1170 irreducible k-points. The sums over the Fermi surface are at 300 K, without spin–orbit coupling. The plasma frequency is Drude's, unscreened. All electrons are taken to have one mean free path λ, which isn't calculated. Correlations that make electrons heavier are left out."], "values": {"plasma_frequency_eV": 2.63, "rms_fermi_velocity_1e5_m_per_s": 3.36, "resistivity_times_mean_free_path_1e-16_ohm_m2": 26.1, "lowest_plasma_frequency_eV": 2.23, "highest_plasma_frequency_eV": 3.18, "resistivity_times_mean_free_path_along_best_axis_1e-16_ohm_m2": 19.8, "resistivity_times_mean_free_path_along_worst_axis_1e-16_ohm_m2": 32.4}, "structure": {"cell": {"a": 11.572, "b": 14.433, "c": 3.406}, "sites": [["Ta", "4g", 0.0294, 0.1098, 0], ["Ta", "4g", 0.088, 0.5798, 0], ["Ta", "4g", 0.3049, 0.7055, 0], ["Ta", "4g", 0.3487, 0.4774, 0], ["Ta", "4g", 0.3788, 0.9228, 0], ["Ta", "4g", 0.4201, 0.2451, 0], ["P", "4g", 0.076, 0.2951, 0], ["P", "4g", 0.1851, 0.8486, 0], ["P", "4g", 0.2548, 0.084, 0]], "relaxed_in": "r²SCAN", "starting_structure": "a calculated one from the Materials Project"}, "ground_state": {"method": "r²SCAN", "program": "dft", "energy_above_hull_meV_per_atom": 0, "magnetic_order": "none"}, "notes_on_the_results": {"notes": ["The plasma frequency is 3.18 eV along a, 2.40 along b and 2.23 along c, with a root mean square of 2.63. On their own k-mesh, these sums have 0.37 states per eV and atom at the Fermi level.", "The resistivity times λ is 19.8 × 10⁻¹⁶ Ω m² along a, 29.8 along b and 32.4 along c, with a harmonic mean of 26.1."]}, "run_times": {"this_property": ["r²SCAN single point with band energies, 10 runs (36 atoms, 108 k-points): from 38 s (bands at 36 k-points) to 3.9 min (bands at 585 k-points) on 16 vCPUs (AMD EPYC), summing to 23 min.", "BoltzTraP2, band interpolation and Boltzmann transport, 5 runs (36 atoms): from 2 s (17 bands, 36 irreducible k-points) to 10 s (18 bands, 1,170 irreducible k-points) on 4 vCPUs (Intel Xeon), summing to 22 s.", "Together these used 6.1 vCPU-hours."]}}